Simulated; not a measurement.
{"material": "amorphous SiO₂/largely crystalline HfO₂ with an oxide layer of Ga, at 10.9×10¹⁴ cations/cm²", "family": "thinner and thicker dipole layers between amorphous silica and largely crystalline hafnia", "design": {"dopant": "Ga", "codopant": null, "share": 50, "cations": 12}, "added_cations_1e14_per_cm2": {"Ga": 10.88}, "method": "Learned potentials made this structure. NEP89 quenched the two films, and PET-MAD relaxed them, and then, with every mass set to 25 u, melted the middle of the stack at 5000 K, held it at 3200 K for 4.5 ps, cooled it to 1400 K in 9 ps and then to 100 K, and relaxed it. r²SCAN at 500 eV (PAW, Γ point, dipole correction) then relaxed it for up to 12 steps, towards 0.12 eV/Å. Atoms tagged 0 stayed where the potentials put them, and those tagged 2 moved as one body. The undoped stacks' and crystalline oxides' values were calculated beforehand in the DFT code, with the same PAW files. A threshold shift is the vacuum step of a blank, which is the same stack with a layer of HfO₂, less this stack's. The blank's layer has as many cations as this one. What HSE06 adds to the blank is taken from a blank with eight. No cell was tested for whether bonds still join the silica to the hafnia.", "check_against_measurements": "At this dose the method failed its check. With La, Al and Y, mean shifts from the blank were 0.37 V off, where predicting no shift gives 0.29, though the three came out in the measured order. From the stack with no layer, which wasn't the check's zero, they were 0.20 V off. The measured values were interpolated or scaled from other doses, and the other elements and quantities are unchecked at this one. No measured shift was compared for Ga.", "limits": "There is no silicon channel, gate metal or fixed charge, and the layer was put at the interface by hand. The potentials have no explicit long-range electrostatics. PET-MAD's energies favour large dipoles more than r²SCAN's do, so it probably exaggerates differences between layers. The slab's free faces can set its gap. The melt's height is fixed by an assumed volume for each oxide, which the added thickness mostly repeats.", "note": "This is one small glass. Its step scatters from glass to glass by 0.6 to 1.2 V, depending on the layer, so only the mean of many is a prediction. A state's shares are as the DFT code divides it among the atoms, and another division would give other shares.", "zero_of_the_shifts": "The blank only adds HfO₂ to HfO₂, which should shift nothing, yet its vacuum step lies 0.41 ± 0.05 V from that of the stack with no layer, for an unknown cause. So the zero of these shifts is unsure by about that much, and those from the blank were mostly more negative than the measured ones.", "threshold_shift_of_all_cells_V": {"mean": 0.132, "standard_error": 0.076, "cells": 128, "mean_from_the_stack_with_no_layer": 0.542}, "r2SCAN": {"vacuum_step_hafnia_less_silica_eV": -1.959, "slab_gap_eV": 4.028, "highest_filled_state_shares": {"O": 0.96, "Si": 0.01, "Hf": 0.03, "Ga": 0.01}, "lowest_empty_state_shares": {"O": 0.59, "Si": 0.03, "Hf": 0.07, "Ga": 0.32}, "threshold_shift_V": 0.155, "largest_force_left_eV_per_angstrom": 0.457, "dopants": {"Ga": {"effective_coordination_number": 4.1, "oxygen_bond_angstrom": 1.864, "share_of_its_oxygens_on_Si": 0.25, "share_of_its_oxygens_on_Hf": 0.69}}, "Si_O_Si_bridges": 43, "oxygens_on_one_Si": 10, "O_O_bonds": 0}, "structure_from_the_learned_potentials": {"cell_angstrom": [10.5, 10.5, 30.0], "elements": "O O Si O O O O O O Si Si O Si Si Si O O O Si O O O Si O O O Si Si O O Si O O O Si O Si O O Si O O O O O Si O Si O Si Si O O Si Si Si O O O O O Si O O O O Si Si O O O O Hf Hf O Hf O O Hf O Hf O O Hf Hf O Hf O Hf O O O O O O Hf O O O O O Hf O Hf O O Hf Hf O O Hf O O O O O O O O O Hf O O O O Hf O O Hf Hf Hf O O Hf O Hf Hf O O O O O Hf O Ga O Ga O O O O Ga O O O Ga O Ga O O Ga O O O Ga Ga O O Ga Ga Ga Ga O O", "tags": "100001000111110101000100000111101001000111011101100111001001000100101010111212121111222121222211111122111121212122212122121122121111222222221122111111111111111111111111111111", "positions_angstrom": [[5.245, 4.546, 10.294], [2.27, 1.735, 8.539], [4.449, 5.534, 6.341], [8.019, 7.15, 5.349], [8.524, 3.012, 6.573], [9.702, 5.636, 10.333], [5.318, 6.712, 5.601], [0.569, 9.319, 8.789], [6.514, 10.289, 7.839], [3.042, 0.802, 9.67], [1.385, 9.332, 14.232], [5.961, 8.323, 9.876], [3.177, 3.986, 13.691], [2.548, 1.174, 12.585], [6.81, 8.898, 8.657], [6.848, 4.532, 12.363], [5.598, 1.404, 5.976], [8.328, 9.088, 9.278], [6.651, 0.181, 6.241], [6.735, 7.722, 7.547], [9.37, 0.597, 7.992], [7.81, 7.842, 11.965], [8.494, 4.187, 7.686], [1.124, 5.967, 8.464], [9.398, 8.479, 7.04], [2.342, 7.92, 7.318], [1.857, 1.486, 6.951], [9.759, 3.963, 10.268], [4.58, 0.991, 10.214], [1.188, 3.342, 15.822], [7.519, 2.996, 12.263], [7.057, 4.287, 8.386], [4.193, 4.665, 12.642], [2.818, 5.676, 6.247], [5.484, 4.293, 8.731], [1.984, 5.124, 13.933], [4.62, 2.615, 6.474], [8.17, 0.663, 5.804], [8.886, 5.684, 7.27], [6.297, 8.182, 11.462], [0.868, 10.453, 16.946], [5.473, 6.806, 11.863], [1.88, 10.378, 6.719], [5.327, 8.62, 14.353], [0.901, 3.994, 10.446], [0.863, 5.619, 10.019], [4.791, 5.529, 7.937], [4.172, 8.69, 15.466], [2.661, 9.339, 15.336], [1.972, 9.331, 7.953], [1.638, 6.504, 6.998], [8.722, 3.152, 11.166], [2.404, 2.723, 13.025], [5.437, 5.18, 11.775], [9.27, 1.555, 6.669], [6.573, 7.714, 5.927], [1.758, 8.124, 13.273], [0.367, 1.914, 6.392], [4.869, 4.063, 5.742], [6.41, 1.898, 11.793], [4.868, 2.918, 8.075], [9.285, 6.987, 6.387], [3.149, 9.836, 8.945], [4.126, 0.802, 12.785], [9.59, 3.572, 8.714], [6.321, 9.27, 5.454], [5.307, 0.706, 11.66], [9.541, 9.507, 8.296], [2.147, 0.921, 11.027], [3.066, 2.214, 6.154], [1.754, 6.481, 11.009], [0.346, 6.641, 5.996], [4.82, 8.222, 20.308], [8.498, 4.572, 20.482], [10.098, 0.666, 20.93], [3.116, 0.759, 23.114], [5.473, 2.918, 20.567], [8.365, 9.851, 22.635], [4.822, 4.712, 20.368], [6.614, 7.446, 24.648], [8.432, 6.046, 16.672], [6.84, 4.785, 16.89], [9.991, 5.907, 21.029], [5.102, 5.925, 17.278], [10.115, 6.007, 23.125], [3.111, 4.633, 24.599], [8.369, 3.342, 24.222], [4.672, 9.882, 16.548], [4.867, 8.594, 24.219], [6.771, 0.541, 20.996], [1.367, 7.123, 22.833], [4.864, 1.878, 22.828], [4.866, 7.125, 22.83], [3.113, 9.883, 24.582], [9.989, 8.463, 20.29], [9.522, 9.756, 16.579], [0.323, 6.209, 16.237], [10.163, 5.817, 13.287], [2.749, 1.746, 17.221], [0.988, 6.172, 18.96], [10.114, 7.445, 24.648], [3.116, 6.006, 23.125], [3.12, 1.023, 21.07], [1.345, 1.896, 20.304], [5.021, 4.135, 18.39], [3.041, 5.186, 17.25], [6.614, 6.009, 23.122], [2.766, 10.1, 17.63], [10.119, 2.192, 24.642], [5.761, 1.364, 18.33], [8.366, 8.597, 24.22], [6.65, 7.242, 16.845], [8.37, 4.601, 22.642], [1.37, 1.877, 22.823], [1.361, 9.849, 22.635], [7.967, 3.038, 19.15], [6.618, 9.889, 24.591], [4.395, 9.787, 19.219], [4.871, 9.85, 22.636], [10.12, 4.635, 24.599], [1.344, 9.186, 20.669], [3.115, 2.189, 24.648], [6.823, 8.359, 20.469], [8.098, 7.044, 14.764], [4.861, 4.599, 22.643], [4.865, 3.342, 24.223], [6.661, 5.444, 20.932], [6.616, 4.636, 24.593], [1.337, 4.953, 20.512], [5.03, 1.096, 20.203], [8.241, 9.651, 20.52], [2.499, 3.451, 19.924], [8.364, 7.126, 22.831], [10.117, 0.758, 23.115], [6.615, 2.195, 24.644], [1.366, 8.593, 24.22], [6.615, 0.76, 23.116], [3.118, 7.443, 24.651], [10.115, 9.887, 24.59], [8.367, 1.877, 22.828], [3.148, 5.698, 21.064], [2.202, 8.254, 17.945], [1.368, 3.342, 24.221], [1.366, 4.598, 22.64], [2.939, 3.465, 16.572], [3.96, 3.65, 15.057], [8.361, 2.638, 15.372], [0.296, 2.196, 18.532], [10.409, 9.188, 14.876], [10.34, 3.41, 20.669], [8.677, 5.683, 18.748], [8.624, 6.705, 13.052], [2.968, 8.27, 21.018], [8.595, 0.008, 18.66], [1.697, 0.06, 19.347], [0.725, 1.819, 16.764], [8.187, 2.519, 13.606], [6.498, 3.124, 17.861], [6.777, 2.172, 16.228], [1.564, 0.282, 13.509], [1.812, 6.578, 17.288], [9.082, 4.357, 15.594], [7.491, 9.868, 15.986], [3.995, 7.235, 16.117], [9.182, 1.666, 19.159], [9.868, 7.064, 19.092], [4.845, 6.634, 19.132], [9.31, 7.947, 17.51], [0.341, 4.831, 15.02], [6.832, 8.266, 15.311], [1.366, 6.468, 12.762], [6.199, 0.467, 16.763], [5.957, 9.727, 11.901], [9.471, 1.399, 16.159]]}, "structure_after_r2SCAN": {"cell_angstrom": [10.5, 10.5, 30.0], "elements": "O O Si O O O O O O Si Si O Si Si Si O O O Si O O O Si O O O Si Si O O Si O O O Si O Si O O Si O O O O O Si O Si O Si Si O O Si Si Si O O O O O Si O O O O Si Si O O O O Hf Hf O Hf O O Hf O Hf O O Hf Hf O Hf O Hf O O O O O O Hf O O O O O Hf O Hf O O Hf Hf O O Hf O O O O O O O O O Hf O O O O Hf O O Hf Hf Hf O O Hf O Hf Hf O O O O O Hf O Ga O Ga O O O O Ga O O O Ga O Ga O O Ga O O O Ga Ga O O Ga Ga Ga Ga O O", "tags": "100001000111110101000100000111101001000111011101100111001001000100101010111212121111222121222211111122111121212122212122121122121111222222221122111111111111111111111111111111", "positions_angstrom": [[5.259, 4.586, 10.295], [2.27, 1.735, 8.539], [4.449, 5.534, 6.341], [8.019, 7.15, 5.349], [8.524, 3.012, 6.573], [9.628, 5.693, 10.266], [5.318, 6.712, 5.601], [0.569, 9.319, 8.789], [6.514, 10.289, 7.839], [3.025, 0.813, 9.669], [1.193, 9.649, 14.186], [5.94, 8.396, 9.886], [3.018, 4.234, 13.628], [2.439, 1.402, 12.542], [6.81, 8.898, 8.657], [6.703, 4.523, 12.452], [5.598, 1.404, 5.976], [8.329, 9.078, 9.275], [6.651, 0.181, 6.241], [6.735, 7.722, 7.547], [9.37, 0.597, 7.992], [7.746, 8.118, 12.02], [8.494, 4.187, 7.686], [1.124, 5.967, 8.464], [9.398, 8.479, 7.04], [2.342, 7.92, 7.318], [1.857, 1.486, 6.951], [9.7, 4.024, 10.267], [4.542, 1.065, 10.228], [1.001, 3.701, 15.802], [7.462, 3.055, 12.32], [7.057, 4.287, 8.386], [4.048, 4.876, 12.572], [2.818, 5.676, 6.247], [5.484, 4.293, 8.731], [1.842, 5.389, 13.895], [4.62, 2.615, 6.474], [8.17, 0.663, 5.804], [8.886, 5.684, 7.27], [6.223, 8.298, 11.477], [0.687, 10.894, 16.921], [5.504, 6.871, 11.874], [1.88, 10.378, 6.719], [5.26, 9.104, 14.437], [0.835, 4.081, 10.5], [0.795, 5.69, 10.019], [4.791, 5.529, 7.937], [4.027, 9.112, 15.472], [2.51, 9.632, 15.21], [1.972, 9.331, 7.953], [1.638, 6.504, 6.998], [8.645, 3.256, 11.198], [2.282, 2.961, 12.94], [5.388, 5.246, 11.774], [9.27, 1.555, 6.669], [6.573, 7.714, 5.927], [1.415, 8.433, 13.187], [0.367, 1.914, 6.392], [4.869, 4.063, 5.742], [6.398, 1.908, 11.864], [4.868, 2.918, 8.075], [9.285, 6.987, 6.387], [3.149, 9.836, 8.945], [4.014, 1.02, 12.794], [9.59, 3.572, 8.714], [6.321, 9.27, 5.454], [5.21, 0.807, 11.699], [9.541, 9.507, 8.296], [2.101, 1.007, 11.001], [3.066, 2.214, 6.154], [1.629, 6.626, 10.994], [0.346, 6.641, 5.996], [4.592, 8.658, 20.433], [8.359, 4.954, 20.584], [10.116, 0.964, 21.173], [2.955, 1.192, 23.265], [5.172, 3.331, 20.646], [8.205, 10.284, 22.786], [4.655, 5.165, 20.501], [6.454, 7.879, 24.799], [8.293, 6.41, 16.781], [6.639, 5.211, 16.944], [9.807, 6.333, 21.15], [4.949, 6.398, 17.385], [9.955, 6.44, 23.276], [2.951, 5.066, 24.75], [8.208, 3.775, 24.372], [4.442, 10.323, 16.582], [4.706, 9.027, 24.37], [6.587, 1.045, 21.139], [1.206, 7.556, 22.984], [4.704, 2.31, 22.979], [4.706, 7.558, 22.981], [2.953, 10.316, 24.733], [9.772, 8.912, 20.404], [9.376, 10.092, 16.65], [0.092, 6.486, 16.329], [10.022, 6.154, 13.363], [2.581, 2.185, 17.285], [0.859, 6.624, 19.081], [9.954, 7.878, 24.799], [2.955, 6.439, 23.276], [2.892, 1.423, 21.182], [1.071, 2.337, 20.361], [4.814, 4.613, 18.502], [2.881, 5.607, 17.187], [6.454, 6.442, 23.273], [2.583, 10.496, 17.73], [9.959, 2.625, 24.793], [5.56, 1.779, 18.426], [8.205, 9.03, 24.371], [6.56, 7.669, 17.016], [8.21, 5.034, 22.793], [1.209, 2.31, 22.974], [1.201, 10.281, 22.786], [7.754, 3.516, 19.096], [6.457, 10.322, 24.742], [4.187, 10.2, 19.289], [4.71, 10.282, 22.787], [9.96, 5.068, 24.75], [1.076, 9.738, 20.82], [2.955, 2.622, 24.799], [6.608, 8.905, 20.576], [7.997, 7.513, 14.923], [4.701, 5.032, 22.794], [4.704, 3.775, 24.374], [6.511, 5.827, 21.044], [6.456, 5.068, 24.744], [1.187, 5.406, 20.665], [4.821, 1.497, 20.315], [8.053, 10.18, 20.632], [2.276, 3.897, 20.041], [8.204, 7.558, 22.982], [9.957, 1.19, 23.266], [6.455, 2.628, 24.795], [1.205, 9.025, 24.37], [6.455, 1.193, 23.267], [2.958, 7.876, 24.802], [9.954, 10.32, 24.741], [8.206, 2.309, 22.979], [2.996, 6.164, 21.206], [2.057, 8.644, 17.781], [1.208, 3.774, 24.372], [1.205, 5.03, 22.791], [2.782, 3.875, 16.534], [3.776, 3.906, 15.009], [8.093, 3.056, 15.41], [0.103, 2.674, 18.583], [10.233, 9.562, 14.914], [10.166, 3.856, 20.798], [8.559, 6.09, 18.849], [8.593, 7.203, 13.246], [2.723, 8.78, 21.075], [8.455, 0.429, 18.75], [1.477, 0.486, 19.373], [0.648, 2.241, 16.847], [8.172, 2.606, 13.674], [6.217, 3.566, 17.92], [6.519, 2.591, 16.275], [1.382, 0.592, 13.463], [1.582, 6.924, 17.352], [8.851, 4.736, 15.601], [7.344, 10.303, 16.134], [3.982, 7.645, 16.112], [8.84, 2.19, 18.471], [9.714, 7.492, 19.246], [4.651, 7.086, 19.246], [9.25, 8.349, 17.602], [0.142, 5.177, 15.023], [6.676, 8.684, 15.481], [1.229, 6.725, 12.731], [5.971, 0.888, 16.842], [5.741, 9.79, 11.924], [9.168, 1.934, 16.529]]}, "run_times": ["melt and quench of 2 cells with the learned potential PET-MAD, 64 runs (174 atoms): 2,351 to 6,699 s each on 4 vCPUs (AMD EPYC, Intel Xeon).", "r²SCAN relaxation, 128 runs (174 atoms): 99 to 1,350 s each on 16 vCPUs (AMD EPYC, Intel Xeon).", "HSE06 single point, 4 runs (174 atoms): 418 to 975 s each on 16 vCPUs (AMD EPYC, Intel Xeon)."]}